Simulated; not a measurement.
{"formula": "Na4GeSe4·14H2O", "space_group": "C2", "property": "electric field gradients and quadrupole couplings", "method": {"name": "r²SCAN+rVV10", "program": "dft", "known_error": "In our tests on 74 crystals, 83 quadrupole couplings of various elements lay typically 10% from the measured ones, and within 25% four times in five, though small ones can be far off."}, "notes": ["The gradients are for atoms at rest. Vzz is the tensor's principal value of largest size. A coupling is the size of eQVzz/h, for the isotope's tabulated quadrupole moment Q (Stone, IAEA, INDC(NDS)-0833, 2021). A site's number counts its element's sites in the structure's order.", "Our tests had no ²H. Where water or a CH₃, NH₃ or NH₄ group turns, a measured coupling is an average, and can be far smaller.", "The remaining notes are on the crystal's structure and ground state.", "The gap in r²SCAN+rVV10 is typically 20 to 30% too narrow, by our tests."], "caution": "Some of these results are doubtful; see the notes after them.", "structure": {"cell": {"a": 12.746, "b": 10.877, "c": 8.041, "beta": 107.72}, "sites": [["Na", "4c", 0.1445, 0, 0.5897], ["Na", "4c", 0.166, 0.7046, 0.3214], ["Ge", "2a", 0, 0.2848, 0], ["O", "4c", 0.0072, 0.9771, 0.3068], ["O", "4c", 0.0298, 0.7165, 0.8161], ["O", "4c", 0.141, 0.2142, 0.5533], ["O", "4c", 0.1416, 0.7853, 0.5787], ["O", "4c", 0.171, 0.849, 0.093], ["O", "4c", 0.187, 0.5084, 0.4781], ["O", "4c", 0.2227, 0.563, 0.1416], ["H", "4c", 0.0102, 0.8958, 0.2602], ["H", "4c", 0.0386, 0.0326, 0.2378], ["H", "4c", 0.0404, 0.6271, 0.8296], ["H", "4c", 0.0823, 0.753, 0.9201], ["H", "4c", 0.091, 0.7561, 0.6401], ["H", "4c", 0.1033, 0.2701, 0.6119], ["H", "4c", 0.1139, 0.2338, 0.4296], ["H", "4c", 0.1213, 0.4666, 0.4026], ["H", "4c", 0.1514, 0.9364, 0.0845], ["H", "4c", 0.1692, 0.5102, 0.06], ["H", "4c", 0.1805, 0.5014, 0.5943], ["H", "4c", 0.213, 0.759, 0.6594], ["H", "4c", 0.2347, 0.0978, 0.9306], ["H", "4c", 0.2481, 0.8494, 0.095], ["Se", "4c", 0.0484, 0.4107, 0.7946], ["Se", "4c", 0.1504, 0.1592, 0.1377]], "relaxed_in": "r²SCAN+rVV10", "starting_structure": "a calculated one from the Materials Project"}, "values": {"sites": {"Na1": {"Vzz_1e21_V_per_m2": 0.67, "asymmetry": 0.94, "Vzz_axis": "at 64° to its shortest bond (to O)", "isotope": "23Na", "quadrupole_coupling_size_MHz": 1.67, "highest_NQR_line_MHz": 0.953}, "Na2": {"Vzz_1e21_V_per_m2": 0.81, "asymmetry": 0.46, "Vzz_axis": "at 77° to its shortest bond (to O)", "isotope": "23Na", "quadrupole_coupling_size_MHz": 2.04, "highest_NQR_line_MHz": 1.06}, "Ge": {"Vzz_1e21_V_per_m2": 1.52, "asymmetry": 0.47, "isotope": "73Ge", "quadrupole_coupling_size_MHz": 7.22, "highest_NQR_line_MHz": 1.18}, "O1": {"Vzz_1e21_V_per_m2": -14.5, "asymmetry": 0.84, "isotope": "17O", "quadrupole_coupling_size_MHz": 8.95, "highest_NQR_line_MHz": 2.43}, "O2": {"Vzz_1e21_V_per_m2": -13.7, "asymmetry": 0.79, "isotope": "17O", "quadrupole_coupling_size_MHz": 8.45, "highest_NQR_line_MHz": 2.31}, "O3": {"Vzz_1e21_V_per_m2": -14.3, "asymmetry": 0.84, "isotope": "17O", "quadrupole_coupling_size_MHz": 8.83, "highest_NQR_line_MHz": 2.4}, "O4": {"Vzz_1e21_V_per_m2": -13.6, "asymmetry": 0.8, "isotope": "17O", "quadrupole_coupling_size_MHz": 8.42, "highest_NQR_line_MHz": 2.3}, "O5": {"Vzz_1e21_V_per_m2": -14.2, "asymmetry": 0.78, "isotope": "17O", "quadrupole_coupling_size_MHz": 8.8, "highest_NQR_line_MHz": 2.41}, "O6": {"Vzz_1e21_V_per_m2": -14.8, "asymmetry": 0.82, "isotope": "17O", "quadrupole_coupling_size_MHz": 9.17, "highest_NQR_line_MHz": 2.5}, "O7": {"Vzz_1e21_V_per_m2": -13.9, "asymmetry": 0.83, "isotope": "17O", "quadrupole_coupling_size_MHz": 8.6, "highest_NQR_line_MHz": 2.34}, "H1": {"Vzz_1e21_V_per_m2": 4.21, "asymmetry": 0.11, "isotope": "2H", "quadrupole_coupling_size_MHz": 0.291, "highest_NQR_line_MHz": 0.226}, "H2": {"Vzz_1e21_V_per_m2": 3.39, "asymmetry": 0.14, "isotope": "2H", "quadrupole_coupling_size_MHz": 0.234, "highest_NQR_line_MHz": 0.184}, "H3": {"Vzz_1e21_V_per_m2": 3.51, "asymmetry": 0.12, "isotope": "2H", "quadrupole_coupling_size_MHz": 0.243, "highest_NQR_line_MHz": 0.19}, "H4": {"Vzz_1e21_V_per_m2": 3.37, "asymmetry": 0.14, "isotope": "2H", "quadrupole_coupling_size_MHz": 0.233, "highest_NQR_line_MHz": 0.183}, "H5": {"Vzz_1e21_V_per_m2": 3.62, "asymmetry": 0.11, "isotope": "2H", "quadrupole_coupling_size_MHz": 0.25, "highest_NQR_line_MHz": 0.194}, "H6": {"Vzz_1e21_V_per_m2": 3.57, "asymmetry": 0.12, "isotope": "2H", "quadrupole_coupling_size_MHz": 0.247, "highest_NQR_line_MHz": 0.193}, "H7": {"Vzz_1e21_V_per_m2": 3.98, "asymmetry": 0.1, "isotope": "2H", "quadrupole_coupling_size_MHz": 0.275, "highest_NQR_line_MHz": 0.213}, "H8": {"Vzz_1e21_V_per_m2": 3.48, "asymmetry": 0.13, "isotope": "2H", "quadrupole_coupling_size_MHz": 0.241, "highest_NQR_line_MHz": 0.189}, "H9": {"Vzz_1e21_V_per_m2": 3.66, "asymmetry": 0.13, "isotope": "2H", "quadrupole_coupling_size_MHz": 0.253, "highest_NQR_line_MHz": 0.198}, "H10": {"Vzz_1e21_V_per_m2": 3.76, "asymmetry": 0.11, "isotope": "2H", "quadrupole_coupling_size_MHz": 0.26, "highest_NQR_line_MHz": 0.202}, "H11": {"Vzz_1e21_V_per_m2": 4.27, "asymmetry": 0.11, "isotope": "2H", "quadrupole_coupling_size_MHz": 0.295, "highest_NQR_line_MHz": 0.229}, "H12": {"Vzz_1e21_V_per_m2": 3.4, "asymmetry": 0.13, "isotope": "2H", "quadrupole_coupling_size_MHz": 0.235, "highest_NQR_line_MHz": 0.184}, "H13": {"Vzz_1e21_V_per_m2": 3.48, "asymmetry": 0.13, "isotope": "2H", "quadrupole_coupling_size_MHz": 0.24, "highest_NQR_line_MHz": 0.188}, "H14": {"Vzz_1e21_V_per_m2": 3.73, "asymmetry": 0.13, "isotope": "2H", "quadrupole_coupling_size_MHz": 0.258, "highest_NQR_line_MHz": 0.201}, "Se1": {"Vzz_1e21_V_per_m2": 32.3, "asymmetry": 0.08}, "Se2": {"Vzz_1e21_V_per_m2": 33.6, "asymmetry": 0.05}}}, "ground_state": {"method": "r²SCAN+rVV10", "program": "dft", "energy_above_hull_meV_per_atom": 0, "magnetic_order": "none"}, "notes_on_the_results": {"notes": ["Where the asymmetry is near 1, Vzz's sign and axis say little."]}, "run_times": {"this_property": ["r²SCAN+rVV10 single point with electric field gradients (51 atoms, 80 k-points): 24 s on 16 vCPUs (AMD EPYC)."]}}